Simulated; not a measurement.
{"material": "amorphous Al₄₅Ti₃₀Hf₂₅ oxide", "family": "amorphous high-κ oxides", "design": {"base": "Al", "second": "Hf", "second_percent": 25, "third": "Ti", "third_percent": 30, "fourth": null, "fourth_percent": 0, "nitrogen": 0}, "nominal_atomic_percent": {"Al": 16.22, "Hf": 9.01, "O": 63.96, "Ti": 10.81}, "method": "One cell of this glass, which learned potentials quenched from the melt and DFT then relaxed. One cell's values scatter about the glass's. Springs kept the hot anions from pairing. So fast a quench leaves more disorder than a real glass has, and the composition may really crystallise or unmix. VASP then calculated the cells in r²SCAN+rVV10 at one k-point, without spin. A cell counts as relaxed if no force is over 0.15 eV/Å. A learned potential proposes how the ions follow a strain or a field, and directions in which it slides are pinned. That can leave one cell's modulus a fifth too high. The moduli are Voigt's averages, an upper bound. Neighbours are counted within 1.32 times the cation's usual distance to its three nearest anions, and their means are over the cations. The mean bond length averages each kind of bond's median. The formation energy is from the elements' crystals and molecules, whose runs had their own cutoff and k-meshes, with no correction. The electrons' responses are plain r²SCAN's. The spectrum is of independent electrons on a finer mesh, with the empty bands raised by HSE06's shift. Tauc's line is fitted where α is 30,000 to 200,000 per cm, and no gap is given where it ends well below the cells' lowest transitions. The index is at 633 nm, from ε∞ in a finite field, with that spectrum's dispersion.", "check_against_measurements": {"summary": "Against measurements on dense films and bulk glasses of oxides and oxynitrides, this method's mean error, and its root-mean-square error in a change, were: density 1% low and 5% (45 cases); Young's modulus 18% low and 21% (29 cases); index 1% high and 3% (34 cases); dielectric constant κ 3% low and 37% (76 cases); Tauc gap 13% low and 23% (31 cases, and 1 with no value). Over amorphous materials of all sorts, they were 1% high and 2% for 50 bond lengths, and 1% high and 13% for 53 coordination numbers. No formation energy or thermal conductivity was compared.", "properties": {"density": {"bar": "met", "least_change_taken_as_resolved": "12%"}, "Young's modulus": {"bar": "missed, with an error in a change of 21% (23% among films), against a bar of 11% and 64% for predicting no change", "least_change_taken_as_resolved": "26%"}, "refractive index": {"bar": "missed, with an error in a change of 4.1% among films, against a bar of 3.5% and 19% for predicting no change", "least_change_taken_as_resolved": "7%"}, "dielectric constant κ": {"bar": "missed, with an error in a change of 37% (45% among films), against a bar of 15% and 90% for predicting no change", "least_change_taken_as_resolved": "57%"}, "Tauc gap": {"bar": "missed, with an error in a change of 23%, against a bar of 9% and 39% for predicting no change", "least_change_taken_as_resolved": "26%"}, "mean bond length": {"bar": "missed, with an error in a change of 2.7% among films, against a bar of 2% and 22% for predicting no change", "least_change_taken_as_resolved": "4%"}, "mean coordination number": {"bar": "missed, with an error in a change of 13% (15% among films), against a bar of 10% and 69% for predicting no change", "least_change_taken_as_resolved": "17%"}}}, "atoms_in_the_cell": {"Al": 16, "Hf": 9, "O": 64, "Ti": 11}, "density_g_per_cm3": 5.239, "youngs_modulus_gpa": 157.665, "mean_coordination": 5.528, "mean_bond_length_angstrom": 1.948, "formation_energy_ev_per_atom": -3.371, "static_dielectric_constant": 15.368, "refractive_index": 2.007, "tauc_gap_ev": 4.477, "bulk_modulus_gpa": 129.499, "shear_modulus_gpa": 60.777, "electronic_dielectric_constant": 3.888, "hse06_gap_between_levels_at_gamma_ev": 4.336, "failures": [], "structure_from_the_learned_potential": {"cubic_cell_side_angstrom": 10.449, "positions_angstrom": {"Al": [[0.002, 6.442, 5.594], [8.612, 2.366, 2.459], [7.128, 9.371, 4.239], [8.952, 6.527, 0.357], [7.674, 4.41, 9.829], [2.078, 7.568, 7.0], [10.435, 5.049, 2.811], [3.18, 0.637, 0.497], [10.212, 8.507, 8.486], [6.505, 3.084, 4.21], [5.998, 2.018, 0.836], [8.138, 1.549, 5.828], [8.851, 7.847, 2.863], [9.715, 9.106, 5.82], [10.299, 1.326, 7.834], [5.338, 10.103, 9.438]], "Hf": [[7.716, 6.147, 7.314], [0.822, 2.561, 0.619], [3.106, 1.981, 7.951], [8.463, 10.054, 0.92], [0.811, 3.283, 5.459], [6.264, 2.692, 7.902], [0.996, 0.158, 2.9], [0.444, 4.768, 8.686], [3.25, 5.676, 4.243]], "O": [[9.824, 5.58, 7.14], [9.375, 6.24, 2.139], [10.34, 7.136, 9.852], [10.364, 4.874, 4.588], [1.502, 0.807, 7.327], [6.441, 7.437, 6.217], [1.583, 4.418, 0.095], [5.841, 9.425, 7.632], [2.424, 1.835, 9.86], [1.806, 6.561, 5.414], [9.356, 4.741, 10.23], [7.189, 3.634, 2.568], [4.97, 0.625, 0.595], [9.726, 10.097, 7.564], [5.047, 2.14, 3.636], [10.061, 3.469, 2.142], [7.496, 1.345, 1.467], [8.475, 8.093, 7.79], [4.764, 3.256, 1.239], [7.715, 1.227, 7.608], [8.145, 2.025, 4.123], [9.736, 2.217, 6.375], [1.618, 8.523, 8.75], [1.934, 9.946, 1.113], [1.542, 3.5, 7.368], [4.014, 5.97, 9.965], [7.217, 10.115, 9.688], [4.941, 1.197, 8.4], [0.059, 8.741, 2.23], [8.12, 10.036, 5.621], [3.307, 1.628, 5.82], [5.546, 9.722, 4.873], [3.532, 9.871, 9.51], [0.317, 7.94, 6.782], [0.527, 9.875, 4.838], [1.019, 1.757, 4.274], [6.589, 2.627, 5.911], [6.566, 5.33, 0.686], [10.35, 2.426, 9.253], [2.946, 9.061, 6.169], [7.654, 4.2, 8.053], [2.858, 0.095, 3.824], [2.325, 1.777, 1.946], [5.739, 5.916, 8.153], [4.102, 5.781, 2.214], [3.813, 7.486, 7.68], [10.005, 1.079, 1.67], [8.264, 9.686, 2.958], [7.722, 6.376, 9.446], [7.11, 7.616, 3.586], [5.459, 4.74, 4.016], [9.468, 7.653, 4.672], [1.663, 5.613, 2.595], [4.508, 7.237, 4.693], [3.916, 5.185, 6.141], [1.977, 5.962, 8.134], [7.571, 5.351, 5.451], [4.346, 3.6, 8.162], [5.275, 8.285, 10.044], [10.018, 9.639, 10.054], [6.764, 2.879, 9.931], [8.209, 8.047, 1.045], [2.623, 3.726, 4.325], [2.343, 7.444, 0.608]], "Ti": [[2.114, 0.115, 5.628], [4.886, 8.595, 6.064], [0.781, 8.574, 0.571], [2.694, 5.699, 0.999], [3.876, 5.402, 7.835], [3.319, 2.0, 3.856], [3.281, 8.061, 9.422], [5.834, 6.591, 9.871], [5.59, 4.55, 2.047], [7.617, 9.799, 7.867], [6.316, 6.385, 4.677]]}}, "structure_relaxed_by_dft": {"cubic_cell_side_angstrom": 10.439, "positions_angstrom": {"Al": [[0.004, 6.435, 5.585], [8.603, 2.369, 2.46], [7.123, 9.374, 4.229], [8.945, 6.514, 0.36], [7.672, 4.384, 9.819], [2.077, 7.565, 6.987], [10.432, 5.04, 2.812], [3.168, 0.635, 0.507], [10.202, 8.494, 8.481], [6.495, 3.086, 4.212], [5.991, 2.0, 0.831], [8.13, 1.553, 5.825], [8.846, 7.839, 2.862], [9.701, 9.096, 5.821], [10.278, 1.325, 7.827], [5.327, 10.091, 9.426]], "Hf": [[7.709, 6.142, 7.302], [0.811, 2.551, 0.613], [3.101, 1.985, 7.953], [8.458, 10.046, 0.923], [0.83, 3.283, 5.471], [6.255, 2.691, 7.9], [0.983, 0.156, 2.914], [0.44, 4.791, 8.691], [3.251, 5.674, 4.23]], "O": [[9.816, 5.576, 7.132], [9.367, 6.231, 2.143], [10.333, 7.114, 9.824], [10.366, 4.867, 4.587], [1.492, 0.818, 7.324], [6.436, 7.427, 6.205], [1.585, 4.416, 0.088], [5.834, 9.418, 7.629], [2.406, 1.822, 9.853], [1.809, 6.562, 5.401], [9.349, 4.737, 10.224], [7.178, 3.636, 2.572], [4.956, 0.611, 0.602], [9.713, 10.084, 7.557], [5.045, 2.135, 3.639], [10.049, 3.465, 2.144], [7.488, 1.342, 1.476], [8.468, 8.084, 7.774], [4.764, 3.248, 1.223], [7.713, 1.226, 7.604], [8.13, 2.019, 4.121], [9.732, 2.215, 6.366], [1.618, 8.521, 8.731], [1.934, 9.924, 1.125], [1.545, 3.507, 7.384], [4.016, 5.958, 9.956], [7.205, 10.106, 9.681], [4.934, 1.196, 8.406], [0.056, 8.73, 2.233], [8.109, 10.027, 5.616], [3.283, 1.65, 5.824], [5.539, 9.715, 4.864], [3.516, 9.864, 9.493], [0.317, 7.929, 6.774], [0.518, 9.87, 4.839], [1.016, 1.761, 4.271], [6.578, 2.626, 5.911], [6.567, 5.301, 0.669], [10.32, 2.412, 9.251], [2.942, 9.055, 6.165], [7.639, 4.202, 8.046], [2.845, 0.102, 3.833], [2.315, 1.767, 1.941], [5.736, 5.921, 8.146], [4.104, 5.773, 2.211], [3.816, 7.478, 7.67], [9.997, 1.075, 1.666], [8.272, 9.683, 2.96], [7.719, 6.377, 9.434], [7.101, 7.619, 3.574], [5.448, 4.738, 4.014], [9.456, 7.646, 4.667], [1.666, 5.608, 2.585], [4.504, 7.236, 4.679], [3.916, 5.189, 6.124], [1.985, 5.971, 8.12], [7.572, 5.34, 5.436], [4.354, 3.598, 8.137], [5.261, 8.281, 10.02], [10.01, 9.619, 10.046], [6.768, 2.854, 9.923], [8.206, 8.037, 1.041], [2.618, 3.728, 4.315], [2.334, 7.422, 0.586]], "Ti": [[2.105, 0.122, 5.63], [4.877, 8.579, 6.047], [0.786, 8.562, 0.578], [2.702, 5.679, 0.984], [3.873, 5.4, 7.822], [3.313, 2.003, 3.847], [3.275, 8.054, 9.407], [5.845, 6.589, 9.86], [5.586, 4.545, 2.039], [7.608, 9.791, 7.862], [6.319, 6.379, 4.662]]}}, "run_times": ["melt and quench on the learned potential PET-MAD-S 1.6 (with VASP's single points, to correct its pressure), 6 runs (97 to 100 atoms): 4,498 to 7,248 s each on 4 vCPUs (AMD EPYC, Intel Xeon).", "r²SCAN+rVV10 relaxation in VASP, 6 runs (97 to 100 atoms): 236 to 1,334 s each on 16 vCPUs (AMD EPYC, Intel Xeon).", "r²SCAN response to a field in VASP, 4 runs (97 to 100 atoms): 806 to 1,548 s each on 16 vCPUs (AMD EPYC, Intel Xeon).", "r²SCAN+rVV10 force constants in VASP, 4 runs (97 to 100 atoms): 746 to 793 s each on 16 vCPUs (AMD EPYC).", "r²SCAN+rVV10 elastic constants in VASP, 6 runs (97 to 100 atoms): 795 to 1,528 s each on 16 vCPUs (AMD EPYC, Intel Xeon).", "HSE06 levels in VASP, 4 runs (97 to 100 atoms): 131 to 229 s each on 16 vCPUs (AMD EPYC, Intel Xeon).", "r²SCAN optical spectrum in VASP, 4 runs (97 to 100 atoms): 413 to 1,721 s each on 16 vCPUs (AMD EPYC, Intel Xeon)."]}